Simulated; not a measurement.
{"formula": "Mg2PdGa", "space_group": "P2_1/m", "property": "electric field gradients and quadrupole couplings", "method": {"name": "r²SCAN", "program": "our DFT code", "known_error": "In our tests on 74 crystals, 83 quadrupole couplings of various elements lay typically 10% from the measured ones, and within 25% four times in five, though small ones can be far off."}, "notes": ["The gradients are for atoms at rest. Vzz is the tensor's principal value of largest size. A coupling is the size of eQVzz/h, for the isotope's tabulated quadrupole moment Q (Stone, IAEA, INDC(NDS)-0833, 2021). A site's number counts its element's sites in the structure's order.", "The gradient at Pd is what is left of large parts that cancel. In our repeats of gradients over 0.3 × 10²¹ V/m² that passed our other checks, our DFT code's and VASP's sizes differed by over a quarter at 3 of 36 sites of Pd and 12 of 55 of Pt."], "caution": "Some of these results are doubtful; see the notes after them.", "structure": {"cell": {"a": 5.451, "b": 4.378, "c": 6.22, "beta": 107.67}, "sites": [["Mg", "2e", 0.1395, 0.25, 0.4117], ["Mg", "2e", 0.2174, 0.25, 0.9208], ["Pd", "2e", 0.6158, 0.25, 0.3149], ["Ga", "2e", 0.6479, 0.25, 0.7527]], "relaxed_in": "r²SCAN", "starting_structure": "a calculated one from the Alexandria database"}, "values": {"sites": {"Mg1": {"Vzz_1e21_V_per_m2": 0.83, "asymmetry": 0.74, "isotope": "25Mg", "quadrupole_coupling_size_MHz": 3.99, "highest_NQR_line_MHz": 1.1}, "Mg2": {"Vzz_1e21_V_per_m2": -0.63, "asymmetry": 0.23, "isotope": "25Mg", "quadrupole_coupling_size_MHz": 3.04, "highest_NQR_line_MHz": 0.902}, "Pd": {"Vzz_1e21_V_per_m2": 5.45, "asymmetry": 0.55, "isotope": "105Pd", "quadrupole_coupling_size_MHz": 87.0, "highest_NQR_line_MHz": 24.8}, "Ga": {"Vzz_1e21_V_per_m2": 6.4, "asymmetry": 0.9, "Vzz_axis": "towards a neighbouring Pd", "isotope": "69Ga", "quadrupole_coupling_size_MHz": 26.5, "highest_NQR_line_MHz": 14.9}}}, "ground_state": {"method": "r²SCAN", "program": "our DFT code", "energy_above_hull_meV_per_atom": 35, "magnetic_order": "none"}, "notes_on_the_results": {"notes": ["By Löwdin's projections, Ga's p orbital along the axis of Vzz holds 0.91 electrons, and the two across it 1.12 each on average. These counts move charge from anions to cations, so they compare only between sites with like neighbours, and to about 0.03 electron. In our tests such counts followed large changes of a gradient, but not always those of about 10%.", "At Mg1, Mg2 and Pd, a coarser mesh of k-points may change the gradient by up to a quarter, or by 0.04 × 10²¹ V/m² where it is small.", "Where the asymmetry is near 1, Vzz's sign and axis say little.", "The remaining notes are on the crystal's structure and ground state.", "The crystal lies 35 meV per atom above another structure of this formula, one from OQMD in space group P6_3/mmc."]}, "run_times": {"this_property": ["Our DFT code, r²SCAN single point with electric field gradients, 2 runs (8 atoms): 12 s (1,320 k-points) and 15 s (2,808 k-points) on 16 vCPUs (AMD EPYC).", "Our DFT code, r²SCAN single point (8 atoms, 648 k-points): 17 s on 16 vCPUs (Intel Xeon).", "Together these used 12 vCPU-minutes."]}}